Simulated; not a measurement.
{"formula": "Co3OF5", "space_group": "Amm2", "property": "a calculation that gave no result", "of": {"calculation": "magnetocrystalline anisotropy", "settings": {"functional": "r2SCAN", "self-consistent": false}}, "method": {"name": "magnetocrystalline anisotropy, for the crystal as relaxed in r²SCAN+U (U = 2.3 eV on Co)", "program": "dft"}, "notes": ["The remaining notes are on the crystal's structure and ground state.", "In our tests on five chlorides and bromides, the gap in r²SCAN with a U was up to 1.5 eV too narrow. We have tested no fluoride, whose gap may be several eV too narrow.", "r²SCAN+U can choose the wrong magnetic order, or give one to a crystal that really has none."], "structure": {"cell": {"a": 9.428, "b": 6.697, "c": 6.422}, "sites": [["Co", "2a", 0, 0, 0], ["Co", "2b", 0.5, 0, 0.4996], ["Co", "4c", 0.1738, 0, 0.5], ["Co", "4c", 0.334, 0, 0.0365], ["O", "4c", 0.3357, 0, 0.3071], ["F", "2a", 0, 0, 0.3066], ["F", "2a", 0, 0, 0.6928], ["F", "4c", 0.3366, 0, 0.7232], ["F", "4e", 0.5, 0.1937, 0.0072], ["F", "8f", 0.1698, 0.1949, 0.0038]], "relaxed_in": "r²SCAN+U (U = 2.3 eV on Co)", "starting_structure": "a calculated one from the Materials Project"}, "ground_state": {"method": "r²SCAN+U", "program": "dft", "energy_above_hull_meV_per_atom": 44, "magnetic_order": "ferrimagnetic", "kind_of_order_is_decided_in_this_method": false}, "notes_on_the_results": {"notes": ["The anisotropy is not settled, since the spins' response to spin–orbit coupling comes out unstable. An unstable response may be the method's fault, or the calculated collinear order may be no minimum."]}, "run_times": {"this_calculation": ["r²SCAN single point with force-theorem magnetic anisotropy, stopped by an error, 3 runs (18 atoms, 75 k-points, spin-polarised): 53 s to 1.7 min each on 16 vCPUs (Intel Xeon), summing to 4.1 min."]}}